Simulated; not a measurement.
{"formula": "Zr3RhPt2Al3", "space_group": "P-62m", "property": "optical response and colour of a metal", "method": {"name": "r²SCAN", "program": "dft", "known_error": "In our tests on 21 metals, its reflectance near 633 nm missed the measured one by 4 percentage points in the median, but by 19 to 28 in copper, TiN and AuAl₂, and in an earlier test by 38 in VN."}, "notes": ["The spectrum is that of independent particles, without local fields or spin–orbit coupling. The free electrons' damping isn't calculated, but taken as 0.1 eV. The transitions between bands are smeared by 0.1 eV, and their lifetimes, which would smooth peaks and dips, are left out.", "A reflectance is a flat surface's at normal incidence, and the colour is that of its mirror reflection in daylight. They and ε are means over polarisations. The film is free-standing and has that mean ε, and the sunlight is AM1.5G. The sphere is far smaller than the wavelength, and a value for a range is a mean over photon energy. The dip is the lowest clear local minimum from 390 to 750 nm, and its place is only rough.", "The lowest plasmon is taken as the first energy at which ε₁ rises through zero with an ε₂ under 2, or under 5 if that zero is sharp. The strongest peak of energy loss can lie far higher."], "values": {"unscreened_plasma_energy_of_free_electrons_eV": 3.62, "least_unscreened_plasma_energy_over_polarisations_eV": 1.97, "polarisation_of_plasmon_and_onset": "along c", "lowest_plasmon_eV": 7.03, "interband_onset_eV": null, "reflectance_percent": {"450 nm": 50, "550 nm": 55, "633 nm": 58, "650 nm": 57}, "permittivity_at_633_nm": {"ε1": 3.5, "ε2": 28}, "dip_in_reflectance": {"wavelength_nm": 400, "reflectance_percent": 44}, "interband_ε2": {"0.5 eV": 30, "0.75 eV": 37, "1 eV": 22, "1.25 eV": 20, "1.5 eV": 23, "2 eV": 27, "3 eV": 13, "5 eV": 10}, "colour_CIELAB": {"L*": 79, "a*": -1, "b*": 5, "C*": 5}, "sunlight_absorbed_by_an_opaque_piece_percent": 45, "daylight_through_a_10_nm_film_percent": 19, "width_of_hyperbolic_range_eV": 0.0, "absorption_of_a_small_sphere_in_water_um2_per_um3": {"400 to 700 nm": 14, "700 to 1350 nm": 4.6}, "mean_interband_ε2_from_800_to_2500_nm": 26}, "structure": {"cell": {"a": 7.042, "c": 3.685}, "sites": [["Zr", "3f", 0.4061, 0, 0], ["Rh", "1a", 0, 0, 0], ["Pt", "2d", "1/3", "2/3", 0.5], ["Al", "3g", 0.7501, 0, 0.5]], "relaxed_in": "r²SCAN", "starting_structure": "a calculated one from the Open Quantum Materials Database"}, "ground_state": {"method": "r²SCAN", "program": "dft", "energy_above_hull_meV_per_atom": 0, "magnetic_order": "none"}, "notes_on_the_results": {"notes": ["The free electrons' plasma energy is 3.62 eV (2.0 across c and 5.6 along c). The plasmon is given for light polarised along c, where the crystal conducts best. That polarisation's ε₁ first rises through zero at 1.24 eV, but with an ε₂ of 17 that is too damped to count as a plasmon. The lowest zero that is sharp, or has little loss, is the plasmon at 7.03 eV. By axis, the lowest plasmons are: none under 8 eV (a zero at 0.26 eV is too damped) across c and 7.03 eV (a zero at 1.24 eV is too damped) along c.", "Up to 8 eV, the mean ε₂ of the transitions between bands has local peaks of 39 at 0.7 eV, 29 at 1.8 eV and 16 at 3.3 eV. For light polarised along c, the ε₂ of the transitions between bands is already over 1 at 0.3 eV, the lowest energy that is looked at, so no onset is given. A clear window, in which it stays under 1 just above the plasmon, is looked for only where the plasmon lies under 5 eV.", "At 633 nm, by axis, ε is 5.9 + 32i across c and −1.3 + 21i along c. Depending on the polarisation, it reflects 59% across c and 55% along c, a contrast of 3 points by the unrounded values.", "The absorption of a small sphere of it in water has no strong, clear peak between 0.5 and 5 eV, but rises to 51 μm² per μm³ by 5 eV. The sphere's plasmon needs ε₁ near −3.5 and a small ε₂.", "From 3.68 eV to 4.74 eV, ε₁ is negative for one polarisation and positive for another, and that is the widest of several such stretches. But to count as hyperbolic it has to be larger in size than ε₂ in both, and no such range is 0.05 eV wide. Within that stretch it comes nearest at 4.44 eV, where ε is 1.5 + 11i across c and −1.7 + 13i along c."]}, "run_times": {"this_property": ["r²SCAN single point with independent-particle optics (9 atoms, 432 k-points, 128 bands, k·p interpolation between the k-points): 1.7 min on 4 vCPUs (AMD EPYC)."]}}